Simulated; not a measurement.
{"formula": "Fe2Pt", "space_group": "Immm", "property": "magnetic ground state among collinear orders", "method": {"name": "r²SCAN", "program": "dft", "known_error": "On metals of V to Ni other than oxides and halides in our tests, it told rightly whether a magnet has a net moment or is an antiferromagnet in 82 of 96, made strong magnets' net moments 14% too large on average, and gave moments to 13 of 22 that have no magnetic order. Its competing phases and elements may have used any of our builds. Put on one zero, their energies agreed within 0.13 meV per atom in nine of ten, but about one magnetic run in fifty ended in another state."}, "notes": ["The moments are spins alone, and a site's is that within a sphere whose radius is about 0.4 of its atom's shortest bond.", "The values with spin–orbit coupling rest on a further run, with no atom moved and the spins started along c. All the others leave it out.", "Moments that are too large can reverse the polarisation's sign, as they do in iron.", "r²SCAN puts the magnetic metals Cr, Fe and Co too low in energy beside many of their compounds, so one that has been made can seem unstable, most of all where that element is among its competing phases.", "In our tests r²SCAN made most magnetic metals' net moments too large, a few by over half. A weak moment can be several times too large, and even a large one may not be real."], "caution": "Some of these results are doubtful; see the notes after them.", "structure": {"cell": {"a": 2.751, "b": 3.363, "c": 8.664}, "sites": [["Fe", "4i", 0, 0, 0.3275], ["Pt", "2a", 0, 0, 0]], "relaxed_in": "r²SCAN", "starting_structure": "a calculated one from the Alexandria database"}, "values": {"magnetic_order": "ferromagnetic", "kind_of_order_is_decided_in_this_method": true, "net_moment_μB_per_formula_unit": 6.46, "magnetisation_T": 1.88, "site_moments_μB": {"Fe": 3.13, "Pt": 0.44}, "spin_polarisation_at_fermi_level_percent": -54, "with_spin_orbit": {"sizes_of_spin_moments_μB": {"Fe": 3.12, "Pt": 0.43}, "net_spin_moment_μB_per_formula_unit": 6.43}, "without_it_on_the_same_k_points": {"sizes_of_spin_moments_μB": {"Fe": 3.13, "Pt": 0.43}, "net_spin_moment_μB_per_formula_unit": 6.44}, "list_of_orders": [{"order": "parallel spins", "energy_meV_per_magnetic_atom": 0}, {"order": "spins opposed in none of the Fe–Fe pairs at 2.55 Å, none at 2.75 Å and all at 2.99 Å, with much smaller moments on Pt", "energy_meV_per_magnetic_atom": 48}, {"order": "spins opposed in half of the Fe–Fe pairs at 2.55 Å, none at 2.75 Å and none at 2.99 Å, with much smaller moments on Pt", "energy_meV_per_magnetic_atom": 189}, {"order": "spins opposed in half of the Fe–Fe pairs at 2.55 Å, all at 2.75 Å and none at 2.99 Å, with much smaller moments on Pt", "energy_meV_per_magnetic_atom": 228}, {"order": "spins opposed in all of the Fe–Fe pairs at 2.55 Å, none at 2.75 Å and all at 2.99 Å, with much smaller moments on Pt", "energy_meV_per_magnetic_atom": 280}]}, "ground_state": {"method": "r²SCAN", "program": "dft", "energy_above_hull_meV_per_atom": 32}, "notes_on_the_results": {"notes": ["By their coarse meshes of k-points, the list's energies can be several meV off.", "The polarisation is averaged over about 0.1 eV, and is negative since it favours the minority spin.", "The crystal's relaxation began in space group P-3m1 with 3 atoms in the primitive cell, and didn't keep that symmetry.", "This is the lowest state found from 27 collinear starts. The list's distances and energies, per Fe, are from rougher runs with fewer k-points, on one structure close to the final one. With the two compared states relaxed and with the full k-points, the best other state lies 38 meV per Fe higher. The list leaves out further states, from +251 up.", "Parallel spins gain 96 meV per Fe by a distortion that changes the crystal's symmetry, to which an opposed order led, and the comparison allows for that."]}}